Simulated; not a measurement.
{"reaction": "SiCl2(OMe2) → SiCl2 + Me2O", "what": "Loss of OMe2 from dichloro(dimethyl ether)silicon as a neutral molecule, in the gas", "ligands": {"OMe2": "dimethyl ether"}, "about": "Each species is calculated as one uncharged molecule in vacuum, in its lowest form found, whatever its form in a real solid, liquid or vapour. Molecules are chosen to fill series, and some have never been made.", "series": ["Loss of OMe2 from MCl2(OMe2) as a neutral molecule, in the gas", "Loss of L from SiCl2L as a neutral molecule, in the gas"], "method": {"program": "The DFT code, in Gaussian basis sets, with all electrons and scalar relativity (X2C).", "structures": "Shapes, conformers and spins were searched with the learned potential OrbMol-v2. The lowest few of each spin were then relaxed in PBE0-D3(BJ), which also gave the harmonic vibrations. That used x2c-TZVPPall on C and H, and the energies' basis on other atoms.", "energies": "Single points on those structures, each with a search for lower electronic states, in x2c-TZVPPall (quadruple zeta from K on) with added diffuse functions, and with no counterpoise correction. Open shells are unrestricted, and so is a singlet where that lowers it. Each species has the spin that is lowest in ωB97M-V, which is the main method. ωB97M(2) is a double hybrid.", "CCSD(T)": "On restricted Hartree–Fock orbitals, in x2c-TZVPPall, plus MP2's change on going to x2c-QZVPPall with added diffuse functions. Hf to Hg instead have cc-pwCVTZ-PP and cc-pwCVQZ-PP, with core potentials. The valence is correlated, with any shells just under it, and the rest is frozen. It isn't extrapolated to a complete basis.", "thermal_terms": "An ideal gas at 1 bar, of rigid rotors with PBE0-D3(BJ)'s unscaled harmonic vibrations. The entropy of modes under about 100 cm⁻¹ is damped by Grimme's formula. Only one conformer counts, so entropies and free energies of floppy molecules are rough. All the methods share these terms, and the spin–orbit shift.", "charges_and_bond_orders": "Intrinsic charges and spin populations come from the DFT code's own form of intrinsic atomic orbitals, and bond orders are Wiberg–Mayer indices in similar orbitals.", "spin_orbit_coupling": "Only degenerate radicals' first-order lowering is counted, from their PBE0 orbitals, or for a free atom from the DFT code's built-in PBE atom."}, "check_against_measurements": "This reaction counts as unchecked, as the check had too few cases like it. On 25 measured binding enthalpies of neutral ligands (mostly CO on transition metals, and amines and ethers on group 13), ωB97M-V is off by a mean of 13 kJ/mol (12%), and misses the marks that were set beforehand.", "check_of_the_search": "Of 139 random reactions that were searched again, with 2.5 times the effort and other random starts, 0 of 263 species and 2 of 32 saddles came out over 4 kJ/mol lower. The largest fall in a barrier was 41 kJ/mol (13%). The reaction enthalpies moved by a mean of 0.1 kJ/mol (0.04%). That leaves out 1 whose repeat hadn't ended.", "products_less_reactants": {"enthalpy_at_298_K_kJ_per_mol": {"ωB97M-V": 65.1, "PBE0-D3(BJ)": 65.1, "r²SCAN-D4": 65.1, "ωB97M(2)": 65.8, "CCSD(T)": 63.3}, "agreement": "The 5 values agree on its sign. They span 3 kJ/mol, or 4% of ωB97M-V's.", "its_parts_kJ_per_mol": {"ωB97M-V electronic energy": 72.4, "spin–orbit shift": 0.0, "PBE0-D3(BJ) zero-point energy": -7.4, "heating to 298 K": 0.1}, "PBE0-D3(BJ)_entropy_at_298_K_J_per_mol_K": 150, "ωB97M-V_Gibbs_energy_at_1_bar_kJ_per_mol": {"298 K": 20, "500 K": -11, "700 K": -41}, "D3(BJ)_dispersion's_part_of_PBE0's_value_kJ_per_mol": 15.1}, "the_broken_bond_in_PBE0-D3(BJ)": {"ligand": "OMe2", "distances_Å": {"Si–O": 2.028}, "bond_order": 0.4, "relaxed_force_constant_N_per_m": 59, "ligand's_intrinsic_charge_e": 0.21, "ligand's_Bader_charge_e": 0.0, "electronic_energy_to_part_the_unrelaxed_fragments_kJ_per_mol": 82, "their_relaxation_afterwards_kJ_per_mol": {"the rest": -4, "the ligand": -5}}, "ceilings_on_the_rate": {"method": "A rough ceiling, as no path was searched: the equilibrium constant, times the rate at which the two products would rejoin if every collision of hard spheres 5 Å across did so, and at most kT/h. A barrier to rejoining, a change of spin or the need to line up makes the real rate lower, perhaps by powers of ten. It's the forward rate alone, in the high-pressure limit, so a small molecule at a reactor's pressure can be far slower, and a surface far faster. The rates aren't checked against measurements, and an error of 10 kJ/mol changes one 8-fold at 300 °C. The methods share their entropies, whose error can be tenfold too, and isn't in the spread.", "200 °C": {"log10_of_the_rate_per_s": {"ωB97M-V": 10.6, "PBE0-D3(BJ)": 10.6, "r²SCAN-D4": 10.6, "ωB97M(2)": 10.5, "CCSD(T)": 10.8}, "spread_across_methods_in_powers_of_ten": 0.3, "in_ωB97M-V": {"set_by": "the products' parting", "ΔH_kJ_per_mol": 62, "log10_of_the_prefactor_of_exp(−ΔH/RT)_per_s": 17.5}}, "300 °C": {"log10_of_the_rate_per_s": {"ωB97M-V": 11.8, "PBE0-D3(BJ)": 11.8, "r²SCAN-D4": 11.8, "ωB97M(2)": 11.7, "CCSD(T)": 11.9}, "spread_across_methods_in_powers_of_ten": 0.2, "in_ωB97M-V": {"set_by": "the products' parting", "ΔH_kJ_per_mol": 61, "log10_of_the_prefactor_of_exp(−ΔH/RT)_per_s": 17.3}}, "400 °C": {"log10_of_the_rate_per_s": {"ωB97M-V": 12.6, "PBE0-D3(BJ)": 12.6, "r²SCAN-D4": 12.6, "ωB97M(2)": 12.6, "CCSD(T)": 12.8}, "spread_across_methods_in_powers_of_ten": 0.2, "in_ωB97M-V": {"set_by": "the products' parting", "ΔH_kJ_per_mol": 59, "log10_of_the_prefactor_of_exp(−ΔH/RT)_per_s": 17.2}}}, "species": [{"species": "SiCl2(OMe2)", "name": "dichloro(dimethyl ether)silicon", "formula": "C2H6Cl2OSi", "spin": "singlet", "starts_relaxed": {"by the learned potential": 40, "by DFT, until clearly higher": 1}, "in_PBE0-D3(BJ)": {"bonds_to_the_centre": [{"ligand": "Cl", "count": 1, "distances_Å": {"Si–Cl": 2.124}, "bond_order": 0.91, "relaxed_force_constant_N_per_m": 193, "ligand's_intrinsic_charge_e": -0.36}, {"ligand": "Cl", "count": 1, "distances_Å": {"Si–Cl": 2.14}, "bond_order": 0.88, "relaxed_force_constant_N_per_m": 178, "ligand's_intrinsic_charge_e": -0.38}, {"ligand": "OMe2", "count": 1, "distances_Å": {"Si–O": 2.028}, "bond_order": 0.4, "relaxed_force_constant_N_per_m": 59, "ligand's_intrinsic_charge_e": 0.21}], "angles_degrees": {"Cl–Si–Cl": [100], "Cl–Si–O": [92, 93]}, "centre's_charge_e": {"intrinsic": 0.54, "Bader": 1.55}, "dipole_moment_D": 5.27, "highest_filled_level_eV": -6.57, "orbital_gap_eV": 5.9, "zero_point_energy_kJ_per_mol": 224.4, "entropy_at_298_K_J_per_mol_K": 396, "strongest_harmonic_infrared_bands_[cm⁻¹,km/mol]": [[282, 49], [455, 141], [489, 71], [903, 93], [1091, 66]], "atoms_Å": "Si 0.000 0.000 0.000; Cl 1.807 0.411 1.039; Cl -1.407 0.214 1.598; C -0.860 -2.722 -0.365; O 0.160 -1.996 0.322; C 0.455 -2.556 1.607; H -1.781 -2.721 0.221; H -1.024 -2.218 -1.316; H -0.514 -3.742 -0.534; H -0.438 -2.532 2.233; H 1.238 -1.947 2.047; H 0.802 -3.580 1.464"}}, {"species": "SiCl2", "name": "silicon dichloride", "formula": "Cl2Si", "spin": "singlet", "spins_tried": ["singlet", "triplet"], "starts_relaxed": {"by the learned potential": 14, "by DFT, until clearly higher": 6}, "in_PBE0-D3(BJ)": {"bonds_to_the_centre": [{"ligand": "Cl", "count": 2, "distances_Å": {"Si–Cl": 2.078}, "bond_order": 1.06, "relaxed_force_constant_N_per_m": 239, "ligand's_intrinsic_charge_e": -0.29}], "angles_degrees": {"Cl–Si–Cl": [101]}, "centre's_charge_e": {"intrinsic": 0.58, "Bader": 1.5}, "dipole_moment_D": 0.9, "highest_filled_level_eV": -7.79, "orbital_gap_eV": 4.89, "zero_point_energy_kJ_per_mol": 7.3, "entropy_at_298_K_J_per_mol_K": 282, "strongest_harmonic_infrared_bands_[cm⁻¹,km/mol]": [[196, 2], [512, 273]], "atoms_Å": "Si 0.000 0.000 0.000; Cl -1.897 -0.780 0.335; Cl 0.814 -1.434 -1.265"}}, {"species": "Me2O", "name": "dimethyl ether", "formula": "C2H6O", "smiles": "COC", "spin": "singlet"}], "run_times": ["search over shapes, conformers and spins, with the learned potential OrbMol-v2, 3 runs (3 to 12 atoms): 11 to 55 s each on 4 vCPUs (AMD EPYC).", "PBE0-D3(BJ) relaxations and vibrations, in the DFT code, 3 runs (3 to 12 atoms): 11 to 120 s each on 4 vCPUs (AMD EPYC).", "single points in four functionals, with PBE0's charges and bond orders, in the DFT code, 3 runs (3 to 12 atoms): 12 to 83 s each on 4 vCPUs (AMD EPYC).", "CCSD(T) in a triple-zeta basis, and MP2 in a quadruple-zeta one, in the DFT code (12 atoms): 54 s on 16 vCPUs (AMD EPYC).", "CCSD(T) in a triple-zeta basis, and MP2 in a quadruple-zeta one, in the DFT code (3 atoms): 5 s on 4 vCPUs (AMD EPYC).", "CCSD(T) in a triple-zeta basis, and MP2 in a quadruple-zeta one, in the DFT code (9 atoms): 9 s on 8 vCPUs (AMD EPYC).", "PBE0-D3(BJ) single points of the two unrelaxed fragments, in the DFT code (3 atoms): 4 s on 4 vCPUs (AMD EPYC)."]}